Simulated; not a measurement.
{"formula": "Mn3Sn2", "space_group": "R-3m", "property": "Mössbauer parameters", "of": {"nucleus": "119Sn"}, "method": {"name": "r²SCAN", "program": "dft", "known_error": "In our tests its isomer shifts missed 27 measured ones by 0.12 mm/s on average, and its splittings were typically a quarter off, and too large for tin(II)."}, "notes": ["The parameters are for atoms at rest. Velocities are for the γ ray of 23.87 keV. The splitting has the sign of eQVzz, for the excited level's tabulated quadrupole moment Q of −132 mb (Stone, IAEA, INDC(NDS)-0833, 2021). A site's number counts its element's sites in the structure's order.", "The hyperfine field rests on the calculated magnetic order, leaves out its orbital and dipolar parts, and isn't given as a value. At Sb in Pd₂MnSb it was 15% too large (Phys. Rev. C 13, OSTI 7362589).", "The isomer shift is against CaSnO₃ or SnO₂, from the density at the nucleus by a straight line that is fitted to the measured shifts of 27 sites. How well it ranks similar crystals hasn't been tested.", "Spin–orbit coupling is left out, which can move the gradients at and beside Sn. In our tests it moved some heavy elements' by next to nothing, and Bi's in Bi₂Se₃ by over half.", "The gradients are those of the magnetic state, whose order, uneven filling of the orbitals or slight distortion can give a site a gradient or an asymmetry that the structure's symmetry forbids.", "The remaining notes are on the crystal's structure and ground state.", "r²SCAN can give a metal moments that are too large, or that the real one lacks, and can choose the wrong order.", "r²SCAN's large moments on Mn made several metals' volumes over 5% too large in our tests."], "caution": "The crystal's structure or ground state is in some doubt; see the notes after the results.", "values": {"sites": {"Sn1": {"isomer_shift_mm_per_s": 1.79, "quadrupole_splitting_mm_per_s": -1.07, "Vzz_1e21_V_per_m2": 12.8, "asymmetry": 0.22, "Vzz_axis": "along c", "contact_hyperfine_field_T": null}, "Sn2": {"isomer_shift_mm_per_s": 1.98, "quadrupole_splitting_mm_per_s": 1.8, "Vzz_1e21_V_per_m2": -21.6, "asymmetry": 0.15, "Vzz_axis": "along c", "contact_hyperfine_field_T": null}}, "mean_isomer_shift_mm_per_s": 1.88}, "structure": {"cell": {"a": 5.598, "c": 20.793}, "sites": [["Mn", "18h", 0.1637, 0.8363, 0.4436], ["Sn", "6c", 0, 0, 0.1103], ["Sn", "6c", 0, 0, 0.3316]], "relaxed_in": "r²SCAN", "starting_structure": "a guess, made by putting other elements into another crystal's structure, and relaxing or resizing it with learned potentials"}, "ground_state": {"method": "r²SCAN", "program": "dft", "energy_above_hull_meV_per_atom": 8, "magnetic_order": "antiferromagnetic"}, "notes_on_the_results": {"notes": ["At Sn1 the calculation gives a contact hyperfine field of size 11.7 T.", "At Sn2 the calculation gives a contact hyperfine field of size 7.2 T.", "By Löwdin's projections, Sn1's valence shell holds 1.57 s and 3.29 p electrons, of which the p orbital along the axis of Vzz holds 0.98 electrons, and the two across it 1.15 each on average; Sn2's valence shell holds 1.57 s and 3.04 p electrons, of which the p orbital along the axis of Vzz holds 1.24 electrons, and the two across it 0.90 each on average. These counts move charge from anions to cations, so they compare only between sites with like neighbours, and to about 0.03 electron. In our tests such counts followed large changes of a gradient, but not always those of about 10%. In a few test crystals an s electron was worth about +3.6 mm/s of shift, and a p electron −0.4.", "The remaining notes are on the crystal's structure and ground state.", "The crystal lies 8 meV per atom above another structure of this formula, one from the Materials Project in space group Pnma.", "In its magnetic order, a distortion strains the crystal by up to 1.5% and shifts atoms by up to 0.05 Å, which is averaged out in the structure that is given."]}, "run_times": {"this_property": ["r²SCAN single point with electric field gradients, 2 runs (20 atoms, spin-polarised): 97 s (240 k-points) and 3.1 min (576 k-points) on 16 vCPUs (AMD EPYC).", "r²SCAN single point (20 atoms, 240 k-points, spin-polarised): 2.0 min on 16 vCPUs (AMD EPYC).", "Together these used 1.8 vCPU-hours."]}}